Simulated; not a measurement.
{"formula": "PuF3", "space_group": "P6_3/mmc", "property": "electric field gradients and quadrupole couplings", "method": {"name": "r²SCAN+U (U = 1 eV on Pu)", "program": "dft", "known_error": "In our tests on 74 crystals, none a known magnet or with a U, 83 quadrupole couplings lay typically 10% from the measured ones, but small ones can be far off, and in four salts with nearly degenerate d orbitals Fe's Mössbauer splittings were mostly 1.6 to 3 times too large."}, "notes": ["The gradients are for atoms at rest. Vzz is the tensor's principal value of largest size. A site's number counts its element's sites in the structure's order.", "Spin–orbit coupling is left out, which can move the gradients at and beside Pu. In our tests it moved some heavy elements' by next to nothing, and Bi's in Bi₂Se₃ by over half.", "The gradients are those of the magnetic state, whose order, uneven filling of the orbitals or slight distortion can give a site a gradient or an asymmetry that the structure's symmetry forbids. Where it makes a site's atoms differ, the largest is given.", "The remaining notes are on the crystal's structure and ground state.", "A real form can lie above another if it is made at high pressure or temperature. DFT can also misrank two forms, as r²SCAN puts rutile above anatase, and hcp Co above bcc.", "With spin–orbit coupling a gap in r²SCAN+U is usually too narrow, so it needn't be nearer the real one than the gap without.", "r²SCAN+U can choose the wrong magnetic order, or give one to a crystal that really has none."], "caution": "The crystal's structure or ground state is in some doubt; see the notes after the results.", "structure": {"cell": {"a": 4.107, "c": 7.179}, "sites": [["Pu", "2c", "1/3", "2/3", 0.25], ["F", "2b", 0, 0, 0.25], ["F", "4f", "1/3", "2/3", 0.5792]], "relaxed_in": "r²SCAN+U (U = 1 eV on Pu)", "starting_structure": "a calculated one from the Materials Project"}, "values": {"sites": {"Pu": {"Vzz_1e21_V_per_m2": null}, "F1": {"Vzz_1e21_V_per_m2": -3.1, "asymmetry": 0.0, "Vzz_axis": "along c"}, "F2": {"Vzz_1e21_V_per_m2": 1.32, "asymmetry": 0.0, "Vzz_axis": "along c (along its bonds to F and Pu)"}}}, "ground_state": {"method": "r²SCAN+U", "program": "dft", "energy_above_hull_meV_per_atom": 15, "magnetic_order": "ferromagnetic", "kind_of_order_is_decided_in_this_method": false}, "notes_on_the_results": {"notes": ["In 10²¹ V/m², Vzz comes out as −18.8 (asymmetry 0.00) at Pu. That isn't given as a value, since the f shell may be partly filled, and this calculation can't be relied on for which of its orbitals are filled.", "By Löwdin's projections, F1's p orbital along the axis of Vzz holds 1.88 electrons, and the two across it 1.83 each on average; F2's p orbital along the axis of Vzz holds 1.84 electrons, and the two across it 1.87 each on average. These counts move charge from anions to cations, so they compare only between sites with like neighbours, and to about 0.03 electron. In our tests an imbalance of under 0.2 electron followed the gradient poorly.", "The remaining notes are on the crystal's structure and ground state.", "The crystal lies 15 meV per atom above another structure of this formula, one built by analogy with a form of NdF₃, in space group P-3c1.", "The ground state's moments on plutonium are the spins alone, without the orbital moments that spin–orbit coupling brings. The real moments on plutonium, and their order, may be quite different, or they may vanish.", "The magnetic order is undecided, since the lowest states are too close to rank with confidence.", "The electrons with a U may settle in several states, and this is the lowest that a search found in this cell."]}, "run_times": {"this_property": ["r²SCAN+U single point with electric field gradients (8 atoms, 864 k-points, spin-polarised): 37 s on 4 vCPUs (AMD EPYC).", "r²SCAN+U single point (8 atoms, 864 k-points, spin-polarised): 62 s on 4 vCPUs (AMD EPYC).", "Together these used 6.6 vCPU-minutes."]}}